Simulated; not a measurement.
{"formula": "CsHgVBr6", "space_group": "C2", "property": "relaxed structure and formation energy", "method": {"name": "r²SCAN+U+rVV10 (U = 1 eV on V)", "program": "dft", "known_error": "On oxides and halides with a U in our tests, it missed measured formation enthalpies by 0.03 eV per atom and volumes by 2% on average. Its competing phases and elements may have used any of our builds. Put on one zero, their energies agreed within 0.13 meV per atom in nine of ten, but about one magnetic run in fifty ended in another state."}, "notes": ["A learned potential took the relaxation's first steps, and DFT finished it. No distortion of lower symmetry was looked for, except any that an order of spins or orbitals brings, so the crystal may be unstable against one.", "The values with spin–orbit coupling rest on a further run, with no atom moved and the spins started along c. All the others leave it out.", "The hull is built from a list of measured and predicted phases of these elements, in the same method. Most of those were relaxed by a learned potential and then loosely by DFT, which in a few left the potential's cell as it was.", "The energies of the metals with a U, and of O₂, F₂ and Cl₂, each have a shift that is fitted to measured formation enthalpies.", "A label such as Br1 counts that element's sites, in the structure's order.", "The formation energy is relative to bcc Cs, solid Hg, V's fitted energy and solid Br₂.", "Our list of phases has no other structure of this formula, so none was compared.", "Its gap is called direct or indirect in the zone of the magnetic cell, which is twice as large as the crystal's primitive cell and folds its bands.", "In our tests on five chlorides and bromides, the gap in r²SCAN with a U was up to 1.5 eV too narrow.", "r²SCAN+U+rVV10 can choose the wrong magnetic order, or give one to a crystal that really has none.", "With a U, an order of the d orbitals can distort a crystal far more than it really does."], "caution": "Some of these results are doubtful; see the notes after them.", "structure": {"cell": {"a": 7.054, "b": 11.933, "c": 7.924, "beta": 91.45}, "sites": [["Cs", "2a", 0, 0, 0], ["Hg", "2b", 0, 0.3262, 0.5], ["V", "2b", 0, 0.6664, 0.5], ["Br", "4c", 0.1231, 0.5082, 0.6948], ["Br", "4c", 0.1626, 0.8045, 0.6943], ["Br", "4c", 0.2056, 0.1722, 0.6876]], "relaxed_in": "r²SCAN+U+rVV10 (U = 1 eV on V)", "before_relaxation": {"source": "a calculated one from the Alexandria database", "space_group": "P312", "cell": {"a": 7.144, "c": 8.021}, "sites": [["Cs", "1a", 0, 0, 0], ["Hg", "1d", "1/3", "2/3", 0.5], ["V", "1f", "2/3", "1/3", 0.5], ["Br", "6l", 0.3894, 0.0336, 0.3127]]}}, "values": {"formation_energy_eV_per_atom": -1.068, "energy_above_hull_meV_per_atom": 75, "band_gap_eV": 1.4, "gap_is_direct": false, "least_direct_gap_eV": 1.42, "density_g_per_cm3": 4.3, "volume_Å3_per_atom": 37.04, "magnetic_order": "antiferromagnetic", "kind_of_order_is_decided_in_this_method": true, "net_moment_μB_per_formula_unit": 0.0, "formation_energy_with_spin_orbit_eV_per_atom": -1.062, "band_gap_with_spin_orbit_eV": 1.35, "dimensions_of_bonding": 3, "is_polar": true, "nearest_neighbours_Å": {"V–Br": 2.51, "Hg–Br": 2.75, "Cs–Br": 3.55}, "neighbours": {"Cs": "6 Br (4 at 3.55 and 2 at 3.57 Å) [CsBr₆ octahedron, angles 76 to 109°]", "Hg": "6 Br (2 at 2.75, 2 at 2.79 and 2 at 2.88 Å) [HgBr₆ octahedron, angles 78 to 97°]", "V": "6 Br (2 at 2.51, 2 at 2.57 and 2 at 2.58 Å) [VBr₆ octahedron, angles 86 to 98°]", "Br1": "1 V at 2.57 Å, 1 Hg at 2.79 Å (V–Br–Hg 98°) and 1 Cs at 3.55 Å", "Br2": "1 V at 2.51 Å, 1 Hg at 2.88 Å (V–Br–Hg 96°) and 1 Cs at 3.57 Å", "Br3": "1 V at 2.58 Å, 1 Hg at 2.75 Å (V–Br–Hg 97°) and 1 Cs at 3.55 Å"}, "lowest_mixture_of_other_formulas": [{"formula": "Cs3V2Br9", "space_group": "P6_3/mmc", "share_of_atoms": 0.518, "formation_energy_eV_per_atom": -1.555, "structure_is_by_analogy": true}, {"formula": "HgBr2", "space_group": "Cmc2_1", "share_of_atoms": 0.333, "formation_energy_eV_per_atom": -0.542, "structure_is_from": "the Materials Project"}, {"formula": "VBr3", "space_group": "P-1", "share_of_atoms": 0.148, "formation_energy_eV_per_atom": -1.048, "structure_is_by_analogy": true}], "energy_above_that_mixture_meV_per_atom": 75}, "notes_on_the_results": {"notes": ["The crystal's relaxation began in space group P312 with 9 atoms in the primitive cell, and didn't keep that symmetry.", "Through its 6 Br, Hg shares edges with 3 V. Through its 6 Br, V shares edges with 3 Hg. That count leaves out Cs.", "Occupations of the d shells' natural orbitals, out of 1 for each spin, with U = 1 eV on V: V, majority 0.99 × 2, 0.34, 0.28, 0.15 and minority 0.24, 0.23, 0.09, 0.06 × 2.", "The electrons with a U may settle in several states, and this is the lowest that a search found in this cell. The orbitals with a U have less symmetry than the starting structure, and the atoms were free to follow."]}, "run_times": {"relaxation_and_ground_state": ["The learned potential PET-OMat, first guess at the structure, which DFT may not use (9 atoms): 11 s on 4 vCPUs (AMD EPYC).", "r²SCAN+U+rVV10 single point (9 atoms, 48 k-points, spin-polarised): 71 s on 4 vCPUs (Intel Xeon).", "r²SCAN+U+rVV10 search for the lowest filling of the orbitals, 3 runs (spin-polarised, light settings): from 97 s (9 atoms, 12 k-points) to 3.2 min (9 atoms, 2×2×2 k-mesh) on 4 vCPUs (Intel Xeon), summing to 6.7 min.", "r²SCAN+U+rVV10 single point, 17 runs: from 19 s (9 atoms, 3×3×3 k-mesh, light settings) to 55 s (9 atoms, 48 k-points, spin-polarised) on 4 vCPUs (Intel Xeon), summing to 11 min.", "r²SCAN+U+rVV10 single point, 4 runs (18 atoms, 12 k-points, spin-polarised, light settings): 7 to 22 s each on 16 vCPUs (Intel Xeon), summing to 67 s.", "r²SCAN+U+rVV10 relaxation, 5 runs (spin-polarised): from 24 s (9 atoms, 32 k-points, 2 steps) to 97 s (9 atoms, 48 k-points, 11 steps) on 16 vCPUs (Intel Xeon), summing to 4.5 min.", "r²SCAN+U+rVV10 single point with band energies, 3 runs (18 atoms, spin-polarised): from 28 s (12 k-points, bands at 12 k-points) to 86 s (64 k-points, bands at 94 k-points) on 16 vCPUs (Intel Xeon), summing to 3.0 min.", "r²SCAN+U+rVV10+SOC single point with band energies (18 atoms, 12 k-points, bands at 12 k-points): 77 s on 16 vCPUs (Intel Xeon).", "Together these used 3.9 vCPU-hours."]}}